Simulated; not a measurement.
{"formula": "K5Na3Mo4O16", "space_group": "P1", "property": "point defect", "of": {"defect": "Nd on Na's site", "site": ["Na", "1a", 0.725, 0.3771, 0.5894]}, "method": {"name": "HSE06 supercell at one k-point, with the atoms held where r²SCAN left them after a search in PBEsol, and corrected for its size, with the 4f electrons of Nd held in the core, as many as Nd³⁺ has", "program": "VASP 6.6.1, with our DFT code for the band gap and the permittivities, and pydefect 0.10.1 for the correction", "known_error": "This sort of defect wasn't checked systematically, but donors' levels deeper than 0.1 eV were 0.3 eV from measured ones on average, and anion vacancies' 0.5 eV; any level at which the 4f shell of Nd gains or loses an electron is missing, and so is any charge that needs one."}, "notes": ["The remaining notes are on the crystal's structure and ground state.", "In a wide-gap oxide of Ti, V, Nb, Ta, Mo or W, the gap in r²SCAN is typically 0 to 15% below the measured edge of absorption, by our tests."], "caution": "Some of these results are doubtful; see the notes after them.", "values": {"stable_charges": null, "transition_levels": null}, "structure": {"cell": {"a": 5.924, "b": 5.942, "c": 15.027, "alpha": 90.99, "beta": 89.56, "gamma": 119.13}, "sites": [["K", "1a", 0, 0, 0], ["K", "1a", 0.092, 0.0808, 0.4989], ["K", "1a", 0.4081, 0.7124, 0.1714], ["K", "1a", 0.6388, 0.3052, 0.8316], ["K", "1a", 0.7844, 0.4251, 0.3357], ["Na", "1a", 0.3369, 0.6683, 0.6787], ["Na", "1a", 0.705, 0.3585, 0.082], ["Na", "1a", 0.725, 0.3771, 0.5894], ["Mo", "1a", 0.0089, 1.0139, 0.7227], ["Mo", "1a", 0.0715, 0.0484, 0.2226], ["Mo", "1a", 0.3383, 0.6676, 0.9411], ["Mo", "1a", 0.4262, 0.7346, 0.4535], ["O", "1a", 0.0015, 0.5327, 0.9578], ["O", "1a", 0.0516, 0.1085, 0.8353], ["O", "1a", 0.1559, 0.5929, 0.5263], ["O", "1a", 0.3021, 0.225, 0.6675], ["O", "1a", 0.3169, 0.6342, 0.3435], ["O", "1a", 0.4117, 0.202, 0.2104], ["O", "1a", 0.4311, 0.7103, 0.8283], ["O", "1a", 0.4519, 0.4808, 0.9964], ["O", "1a", 0.4876, 0.973, -0.0041], ["O", "1a", 0.5732, 0.0733, 0.4673], ["O", "1a", 0.6389, 0.6221, 0.4865], ["O", "1a", 0.7585, 0.0526, 0.6735], ["O", "1a", 0.9464, 0.6915, 0.7081], ["O", "1a", 0.9367, 0.7466, 0.1657], ["O", "1a", 0.9529, 0.2314, 0.1678], ["O", "1a", 0.9652, 0.994, 0.3335]], "relaxed_in": "r²SCAN", "starting_structure": "a calculated one from the Materials Project"}, "ground_state": {"method": "r²SCAN", "program": "our DFT code", "energy_above_hull_meV_per_atom": 6, "magnetic_order": "none"}, "notes_on_the_results": {"notes": ["Charges from +2 to 0 were calculated, in a supercell of 84 atoms whose images lie 10.2 Å apart. There, at one mean-value k-point, away from Γ, VASP relaxed 13 defect structures with PBEsol, and then, with r²SCAN, the best at each charge that the defect held. A relaxation stops, often at its first step in the second functional, once it is predicted to gain under 4 meV more in the first or 8 meV in the second, and that gain is counted. One that runs out of steps may have up to 50 meV left. The size correction (after Kumagai and Oba) uses a static permittivity of 6.0 to 8.2 by axis. Of three sites it is on the one that is lowest at a charge of +2, by 0.27 and 0.41 eV in PBEsol. Its other charges were started only there, and on another site its levels may differ.", "VASP then ran HSE06 on three of the defect's structures and on the perfect cell, with the atoms held. Those are the states that were stable in r²SCAN or might become so, and the hybrid hasn't tested any other charge. The valence-band top is the perfect cell's highest level, moved by r²SCAN's step from its k-point to the true top, and the gap of 5.9 eV is HSE06's by our DFT code.", "Its levels in HSE06 aren't settled, since not every run finished soundly.", "Counting from the valence-band top, the study from r²SCAN's energies, in the same gap, has (+2/+1) at 4.52 eV; (+1/0) at 5.00 eV.", "These further numbers aren't settled. HSE06 has only a state at a charge of +2, and so no level.", "The remaining notes are on the crystal's structure and ground state.", "The crystal's relaxation moved far from the starting structure."]}, "run_times": {"this_property": ["Our DFT code, r²SCAN single point (28 atoms, 24 k-points): 16 s on 16 vCPUs (Intel Xeon).", "Our DFT code, HSE06 single point with band energies (28 atoms, 12 k-points, bands at 3 k-points): 3.5 min on 16 vCPUs (Intel Xeon).", "Our DFT code, r²SCAN single point with band energies (28 atoms, 50 k-points, bands at 4 k-points): 12 s on 16 vCPUs (AMD EPYC).", "Our DFT code, r²SCAN DFPT Γ-point phonons, permittivity and Born charges with their ground state (28 atoms, 24 k-points, further k-points of its own for the field's response): 89 s on 16 vCPUs (AMD EPYC).", "pydefect, finite-size charge corrections, 10 runs: 2 to 3 s each on 4 vCPUs, summing to 22 s.", "Its runs, timed or not, include those on the perfect crystal, and the semilocal search for the defect's structures."]}}